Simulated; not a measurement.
{"formula": "Ca2Pd2Sb", "space_group": "C2/c", "property": "surface energy and work function", "of": {"face": "(1 0 1)", "termination": "Pd, with Ca at 0.42 Å beneath it as cut"}, "method": {"name": "r²SCAN on a slab", "program": "dft", "known_error": "In our r²SCAN tests, work functions were 0.2 eV too low on average and up to 0.7 (37 faces of 16 crystals), and five elements' mean surface energies within 21% of measurement; compounds' are untested."}, "notes": ["The surface stress is rough: in our test on one face of a metal, it went from 0.8 to 1.9 N/m with the mesh and the thickness.", "The cut breaks 14.8 Ca–Pd (3.05 to 3.21 Å), 9.8 Ca–Sb (3.38 to 3.43 Å), 7.4 Ca–Ca (3.61 to 3.80 Å), 4.9 Pd–Sb (2.71 Å) and 2.5 Pd–Pd (3.00 Å) bonds per nm², for the two new faces together.", "The slab is bare and stoichiometric. A learned potential (PET-OMat) chose its cut and starting positions, from which r²SCAN relaxed it. A reconstruction may have been missed, and no other thickness was tried.", "The values leave out spin–orbit coupling."], "values": {"surface_energy_J_per_m2": 0.8, "work_function_eV": 3.59, "tensile_surface_stress_averaged_over_directions_N_per_m": 0.8, "outer_atoms_move_out_from_slab_middle_A": {"Pd": -0.31}}, "structure": {"cell": {"a": 9.951, "b": 5.66, "c": 8.228, "beta": 103.85}, "sites": [["Ca", "8f", 0.1506, 0.1478, 0.1516], ["Pd", "8f", 0.1309, 0.3744, 0.4918], ["Sb", "4e", 0, 0.6754, 0.25]], "relaxed_in": "r²SCAN", "starting_structure": "a calculated one, made by putting other elements into a structure from the Materials Project or the Crystallography Open Database and relaxing it with the learned potential PET-OMat", "slab": {"atoms": 40, "thickness_A": 11.1, "surface_cell": {"a": 5.66, "b": 14.35, "gamma": 90.0}}}, "ground_state": {"method": "r²SCAN", "program": "dft", "energy_above_hull_meV_per_atom": 34, "magnetic_order": "none"}, "run_times": {"this_property": ["The learned potential PET-OMat, first guess at the structure, which DFT may not use (10 atoms): 8 s on 4 vCPUs (Intel Xeon).", "The learned potential PET-OMat, screening and relaxations of candidate slabs, 3 runs (at most 112 atoms): from 52 s (1 face) to 3.5 min (15 faces) on 16 vCPUs (AMD EPYC), summing to 5.5 min.", "r²SCAN relaxation in a fixed cell, 6 runs (cell with vacuum): from 41 s (30 atoms, 35 k-points, 5 steps) to 3.6 min (40 atoms, 28 k-points, 5 steps) on 16 vCPUs, summing to 11 min.", "r²SCAN single point, 3 runs: from 3.7 min (10 atoms, 980 k-points) to 4.9 min (30 atoms, 70 k-points, cell with vacuum) on 4 vCPUs (Intel Xeon), summing to 12 min.", "r²SCAN single point, 8 runs: from 28 s (10 atoms, 960 k-points) to 3.8 min (20 atoms, 540 k-points) on 16 vCPUs, summing to 17 min.", "Together these used 9.9 vCPU-hours.", "These runs were for 6 cuts of its faces together."]}}